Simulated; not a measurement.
{"formula": "CsCdGaBr4", "space_group": "P2_1/m", "property": "relaxed structure and formation energy", "method": {"name": "r²SCAN+rVV10", "program": "dft"}, "notes": ["The hull is built from a list of measured and predicted phases of these elements, in the same method. Most of those were relaxed by a learned potential and then loosely by DFT, which in a few left the potential's cell as it was.", "A label such as Br1 counts that element's sites, in the structure's order.", "The formation energy is relative to bcc Cs, hcp Cd, α-Ga and solid Br₂.", "Our list of phases has no other structure of this formula, so none was compared.", "The gap of a halide in r²SCAN+rVV10 is typically 25 to 35% too narrow, by our tests."], "caution": "Some of these results are doubtful; see the notes after them.", "values": {"formation_energy_eV_per_atom": -1.167, "energy_above_hull_meV_per_atom": 100, "cohesive_energy_eV_per_atom": 2.75, "band_gap_eV": 3.12, "gap_is_direct": false, "least_direct_gap_eV": 3.13, "density_g_per_cm3": 4.37, "volume_Å3_per_atom": 34.47, "magnetic_order": "none", "dimensions_of_bonding": 3, "is_polar": false, "nearest_neighbours_Å": {"Cd–Br": 2.58, "Ga–Br": 2.79, "Cs–Br": 3.55}, "neighbours": {"Cs": "11 Br at 3.55 to 3.99 Å", "Cd": "4 Br (2 at 2.58 and 2 at 2.63 Å) [CdBr₄ tetrahedron, angles 101 to 128°]", "Ga": "3 Br (2 at 2.79 and 1 at 2.92 Å) [GaBr₃ trigonal pyramid; 1 more Br at 3.40 Å]", "Br1": "1 Cd at 2.58 Å, 1 Ga at 2.92 Å (Cd–Br–Ga 95°) and 1 Cs at 3.55 Å", "Br2": "1 Cd at 2.58 Å and 4 Cs (1 at 3.69, 1 at 3.74 and 2 at 3.86 Å)", "Br3": "1 Cd at 2.63 Å, 1 Ga at 2.79 Å (Cd–Br–Ga 106°) and 3 Cs (1 at 3.84, 1 at 3.95 and 1 at 3.99 Å)"}, "shortest_distances_of_other_pairs_Å": {"Cd–Ga": 3.72}, "lowest_mixture_of_other_formulas": [{"formula": "CsCdBr3", "space_group": "P6_3/mmc", "share_of_atoms": 0.357, "formation_energy_eV_per_atom": -1.498, "structure_is_from": "the Materials Project"}, {"formula": "CsGaBr3", "space_group": "P2_1/c", "share_of_atoms": 0.357, "formation_energy_eV_per_atom": -1.422, "structure_is_by_analogy": true}, {"formula": "CdBr2", "space_group": "P6_3mc", "share_of_atoms": 0.214, "formation_energy_eV_per_atom": -1.048, "structure_is_from": "the Materials Project"}, {"formula": "Ga", "share_of_atoms": 0.071}], "energy_above_that_mixture_meV_per_atom": 100}, "structure": {"cell": {"a": 6.294, "b": 7.672, "c": 10.926, "beta": 113.83}, "sites": [["Cs", "2e", 0.302, 0.25, 0.0793], ["Cd", "2e", 0.7948, 0.25, 0.6891], ["Ga", "2e", 0.1012, 0.25, 0.461], ["Br", "2e", 0.5445, 0.25, 0.435], ["Br", "2e", 0.6578, 0.25, 0.8816], ["Br", "4f", -0.0772, 0.0199, 0.2448]], "relaxed_in": "r²SCAN+rVV10", "before_relaxation": {"source": "a calculated one from the Alexandria database", "space_group": "P2_1/m", "cell": {"a": 8.193, "b": 7.809, "c": 9.58, "beta": 107.51}, "sites": [["Cs", "2e", 0.2468, 0.25, 0.0291], ["Cd", "2e", 0.7351, 0.25, 0.6738], ["Ga", "2e", 0.2083, 0.25, 0.5146], ["Br", "2e", 0.5134, 0.25, 0.4126], ["Br", "2e", 0.6208, 0.25, 0.9003], ["Br", "4f", 0.0429, 0.0092, 0.2853]]}}, "notes_on_the_results": {"notes": ["DFT reaches this structure both by itself and after a learned potential has taken the relaxation's first steps. No distortion of lower symmetry was looked for, except any that an order of spins or orbitals brings, so the crystal may be unstable against one.", "The crystal's relaxation moved far from the starting structure.", "Through its 4 Br, Cd shares corners with 3 Ga. Through its 3 Br, Ga shares corners with 3 Cd. That count leaves out Cs.", "No moments survive from a start with parallel spins.", "The band gap is indirect, from the zone-boundary point k = (0.5, 0, 0) to a point near k = (0.02, 0, −0.14). The least direct gap lies at the zone-boundary point k = (0.5, 0, 0). Here k is in the reciprocal axes of the conventional cell."], "on_the_method": {"known_error": "On compounds with a large volume per atom in our tests, it missed measured formation enthalpies by 0.06 eV per atom and volumes by 1.7% on average. Its competing phases and elements may have used any of our builds. Put on one zero, their energies agreed within 0.13 meV per atom in nine of ten, but about one magnetic run in fifty ended in another state."}}, "run_times": {"relaxation_and_ground_state": ["The learned potential PET-MAD, first guess at the structure, which DFT may not use (14 atoms): 20 s on 4 vCPUs (AMD EPYC).", "r²SCAN+rVV10 single point, 3 runs (14 atoms): from 8 s (90 k-points) to 12 s (3×3×3 k-mesh, spin-polarised) on 16 vCPUs (Intel Xeon), summing to 31 s.", "r²SCAN+rVV10 relaxation, 4 runs (14 atoms): from 10 s (18 k-points, 2 steps) to 44 s (3×3×3 k-mesh, 18 steps) on 16 vCPUs (Intel Xeon), summing to 1.8 min.", "r²SCAN+rVV10 single point with band energies, 2 runs (14 atoms, 24 k-points): 10 s (bands at 36 k-points) and 13 s (bands at 55 k-points) on 16 vCPUs (Intel Xeon).", "r²SCAN+rVV10 single point with band energies (14 atoms, 24 k-points, bands at 10 k-points): 27 s on 4 vCPUs (Intel Xeon).", "Together these used 46 vCPU-minutes."]}}